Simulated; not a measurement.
{"formula": "Y3ZrCo8", "space_group": "R3m", "property": "relaxed structure and formation energy", "method": {"name": "r²SCAN", "program": "dft", "known_error": "On magnetic metals in our tests, it missed measured formation enthalpies by 0.08 eV per atom and volumes by 2% on average. Its competing phases and elements may have used any of our builds. Put on one zero, their energies agreed within 0.13 meV per atom in nine of ten, but about one magnetic run in fifty ended in another state."}, "notes": ["A learned potential took the relaxation's first steps, and DFT finished it. No distortion of lower symmetry was looked for, except any that an order of spins or orbitals brings, so the crystal may be unstable against one.", "The hull is built from a list of measured and predicted phases of these elements, in the same method. Most of those were relaxed by a learned potential and then loosely by DFT, which in a few left the potential's cell as it was.", "In our tests the cohesive energies of 22 transition metals missed by 0.4 eV per atom on average, and a compound carries its elements' errors in proportion.", "The states at the Fermi level are averaged over about 0.1 eV.", "A label such as Y1 counts that element's sites, in the structure's order.", "The formation energy is relative to hcp Y (ferromagnetic in r²SCAN, unlike the real metal; the moments lower that metal by about 40 meV per Y atom), ω-Zr (lower in r²SCAN than its usual form) and ferromagnetic fcc Co (lower in r²SCAN than its usual form).", "Our list of phases has no other structure of this formula, so none was compared.", "r²SCAN puts the magnetic metals Cr, Fe and Co too low in energy beside many of their compounds, so one that has been made can seem unstable, most of all where that element is among its competing phases. In our tests, the formation energies of CoSb, Co₂P, Zr₂Co, HfCo₂, FeGe, FeSi and Cr₃Si lay about 0.1 to 0.2 eV per atom above measured ones, but those of Pt's alloys with Cr or Fe (CrPt₃, FePt, FePt₃ and Fe₃Pt) lay about as far below.", "r²SCAN can give a metal moments that are too large, or that the real one lacks, and can choose the wrong order."], "values": {"formation_energy_eV_per_atom": -0.102, "energy_above_hull_meV_per_atom": 65, "cohesive_energy_eV_per_atom": 4.76, "band_gap_eV": 0.0, "states_at_fermi_level_per_eV_per_atom": 0.95, "unenhanced_sommerfeld_coefficient_mJ_per_K2_per_mol_of_atoms": 2.23, "density_g_per_cm3": 7.67, "volume_Å3_per_atom": 14.96, "magnetic_order": "ferrimagnetic", "kind_of_order_is_decided_in_this_method": true, "net_moment_μB_per_formula_unit": 7.5, "dimensions_of_bonding": 3, "is_polar": true, "nearest_neighbours_Å": {"Co–Co": 2.47, "Y–Co": 2.9, "Zr–Co": 2.9}, "neighbours": {"Y1": "12 Co (3 at 2.90, 6 at 2.92 and 3 at 2.95 Å), 1 Y at 3.08 Å and 3 Zr at 3.08 Å", "Y2": "12 Co (3 at 2.95 and 9 at 2.98 Å) and 4 Y (3 at 3.07 and 1 at 3.08 Å)", "Y3": "12 Co (3 at 2.95, 6 at 2.97 and 3 at 2.99 Å), 1 Zr at 3.06 Å and 3 Y at 3.07 Å", "Zr": "12 Co (3 at 2.90, 6 at 2.92 and 3 at 2.95 Å) and 4 Y (1 at 3.06 and 3 at 3.08 Å)", "Co1": "6 Co (3 at 2.47 and 3 at 2.48 Å), 3 Zr at 2.95 Å and 3 Y at 2.95 Å [icosahedron]", "Co2": "6 Co (3 at 2.54 and 3 at 2.55 Å) and 6 Y at 2.95 Å [icosahedron]", "Co3": "6 Co at 2.47 to 2.55 Å, 4 Y (1 at 2.90, 2 at 2.97 and 1 at 2.98 Å) and 2 Zr at 2.92 Å [icosahedron]", "Co4": "6 Co (1 at 2.48, 2 at 2.49 and 3 at 2.54 Å), 1 Zr at 2.90 Å and 5 Y (2 at 2.92, 2 at 2.98 and 1 at 2.99 Å) [icosahedron]"}, "lowest_mixture_of_other_formulas": [{"formula": "Y3Co8", "space_group": "Im-3m", "share_of_atoms": 0.733, "formation_energy_eV_per_atom": -0.14, "structure_is_by_analogy": true}, {"formula": "ZrCo", "space_group": "Pm-3m", "share_of_atoms": 0.167, "formation_energy_eV_per_atom": -0.318, "structure_is_from": "the Materials Project"}, {"formula": "YCo", "space_group": "R-3m", "share_of_atoms": 0.1, "formation_energy_eV_per_atom": -0.116, "structure_is_from": "the Materials Project"}], "energy_above_that_mixture_meV_per_atom": 65}, "structure": {"cell": {"a": 5.032, "c": 24.563}, "sites": [["Y", "3a", 0, 0, 0], ["Y", "3a", 0, 0, 0.1255], ["Y", "3a", 0, 0, 0.4998], ["Zr", "3a", 0, 0, 0.6245], ["Co", "3a", 0, 0, 0.3121], ["Co", "3a", 0, 0, 0.8121], ["Co", "9b", 0.1654, 0.8346, 0.8977], ["Co", "9b", 0.1683, 0.8317, 0.3937]], "relaxed_in": "r²SCAN", "before_relaxation": {"source": "a calculated one from the Alexandria database", "space_group": "R3m", "cell": {"a": 5.033, "c": 24.667}, "sites": [["Y", "3a", 0, 0, 0], ["Y", "3a", 0, 0, 0.1255], ["Y", "3a", 0, 0, 0.5004], ["Zr", "3a", 0, 0, 0.6247], ["Co", "3a", 0, 0, 0.3122], ["Co", "3a", 0, 0, 0.8125], ["Co", "9b", 0.1652, 0.8348, 0.8979], ["Co", "9b", 0.1687, 0.8313, 0.3939]]}}, "notes_on_the_results": {"notes": ["The relaxed crystal is itself among the listed phases, one from Alexandria."]}, "run_times": {"relaxation_and_ground_state": ["The learned potential PET-OMat, first guess at the structure, which DFT may not use (12 atoms): 10 s on 4 vCPUs (Intel Xeon).", "r²SCAN single point, 4 runs (spin-polarised): from 33 s (12 atoms, 64 k-points) to 2.5 min (24 atoms, 128 k-points, light settings) on 4 vCPUs, summing to 6.3 min.", "r²SCAN single point, 40 runs (spin-polarised, light settings): from 1.7 min to 18 min (both of those: 12 atoms, 256 k-points) on 16 vCPUs, summing to 2.9 h.", "r²SCAN single point, 7 runs (12 atoms, 256 k-points, spin-polarised, light settings): 3.0 to 6.5 min each on 32 vCPUs, summing to 28 min.", "r²SCAN single point, 7 runs (12 atoms, 256 k-points, spin-polarised, light settings): 59 s to 3.2 min each on one H100 GPU, summing to 15 min.", "r²SCAN relaxation (12 atoms, 256 k-points, spin-polarised, 7 steps): 34 s on 16 vCPUs (AMD EPYC).", "r²SCAN single point, 16 runs: from 20 s (12 atoms, 256 k-points, light settings) to 2.2 min (24 atoms, 128 k-points, spin-polarised, light settings) on 4 vCPUs, summing to 15 min.", "r²SCAN single point, 6 runs (spin-polarised): from 15 s (24 atoms, 128 k-points, light settings) to 55 s (12 atoms, 256 k-points, light settings) on 16 vCPUs (AMD EPYC), summing to 3.2 min.", "r²SCAN single point (12 atoms, 256 k-points, spin-polarised, light settings): 5 s on one H100 GPU.", "r²SCAN single point, with its SCF unconverged, 38 runs (spin-polarised, light settings): from 5.5 min to 50 min (both of those: 12 atoms, 256 k-points) on 4 vCPUs, summing to 8.9 h.", "r²SCAN relaxation (12 atoms, 256 k-points, spin-polarised, 2 steps): 9.8 min on 4 vCPUs (Intel Xeon Platinum 8259CL).", "r²SCAN single point with band energies (12 atoms, 500 k-points, bands at 150 k-points, spin-polarised): 2.2 min on 4 vCPUs (Intel Xeon Platinum 8488C).", "Together these used 100 vCPU-hours and 15 min of an H100."]}}